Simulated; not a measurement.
{"formula": "Ni9GaAs2", "space_group": "P4/mmm", "property": "orbital make-up of the electronic states", "method": {"name": "r²SCAN, with Löwdin's projections of the states", "program": "our DFT code", "known_error": "In our tests on 61 crystals, our DFT code and VASP agreed within 0.05 eV on a centre and 1 point on a share nine times in ten, but another choice of orbitals often changes a share by 10 to 60% of itself, and typically moves a centre by 0.1 eV, or by 0.3 for an early metal's d and 0.7 for a metal's p."}, "notes": ["Our DFT code projects the states on free atoms' orbitals, made orthogonal by Löwdin's method, and our own script averages over energy, so counts and shares are approximate.", "A shell's centre is the mean energy of the middle 80% of its filled states, over all its element's atoms, and its marks are the means around their 10% and 90% points. Its count includes its share of the bonds, so a formally empty shell has one too.", "Energies are from the Fermi level, and states are counted down to −12 eV, or −17 for Ga 4s, Ga 4p, As 4s and As 4p. A shell may have gaps between its marks, so its centre is a mean and needn't be a level. Weight in a distant band can pull a mark far out, and the centre too.", "Densities of states are of both spins, and are converged to about 5%, except beside narrow peaks and in dips. Those at the Fermi level are averaged over about 0.1 eV, so beside a steep edge they take in its tail.", "The rest of the states lies in shells that aren't named, such as most elements' outer s, or in no orbital, as between the atoms. Most metals' empty p shells aren't projected on, so their neighbours' counts and shares take in part of that weight."], "structure": {"cell": {"a": 3.542, "c": 10.629}, "sites": [["Ni", "1a", 0, 0, 0], ["Ni", "2e", 0, 0.5, 0.5], ["Ni", "2g", 0, 0, 0.3361], ["Ni", "4i", 0, 0.5, 0.1682], ["Ga", "1c", 0.5, 0.5, 0], ["As", "2h", 0.5, 0.5, 0.3289]], "relaxed_in": "r²SCAN", "starting_structure": "a calculated one from the Alexandria database"}, "values": {"filled_shells": {"Ni 3d": {"electrons_per_atom": 8.9, "centre_eV": -2.09, "lower_mark_eV": -4.1, "upper_mark_eV": -0.7}, "Ga 4s": {"electrons_per_atom": 1.3, "centre_eV": -7.71, "lower_mark_eV": -9.9, "upper_mark_eV": -2.9}, "Ga 4p": {"electrons_per_atom": 2.5, "centre_eV": -4.45, "lower_mark_eV": -7.7, "upper_mark_eV": -2.1}, "As 4s": {"electrons_per_atom": 1.7, "centre_eV": -12.84, "lower_mark_eV": -14.2, "upper_mark_eV": -5.3}, "As 4p": {"electrons_per_atom": 3.7, "centre_eV": -5.99, "lower_mark_eV": -8.0, "upper_mark_eV": -3.1}}, "states_at_the_fermi_level_per_eV_per_atom": 0.46, "mean_states_per_eV_per_atom_in_ranges_from_the_fermi_level": {"−1.5 to 0 eV": 1.82, "−0.3 to 0 eV": 0.65, "0 to 0.3 eV": 0.68, "0 to 1.5 eV": 0.5}, "shares_at_the_fermi_level_percent": {"Ni 3d": 84, "As 4p": 11, "Ga 4p": 2, "the rest": 3}, "states_at_the_fermi_level_per_eV_per_atom_of_its_element": {"Ni 3d": 0.51, "Ga 4s": 0.009, "Ga 4p": 0.091, "As 4s": 0.013, "As 4p": 0.29}}, "ground_state": {"method": "r²SCAN", "program": "our DFT code", "energy_above_hull_meV_per_atom": 37, "magnetic_order": "none"}, "notes_on_the_results": {"notes": ["Within 1.5 eV of the Fermi level the density of states, per eV and atom and averaged over about 0.1 eV, is highest (3.69) at −1.30 eV. It stays above half of that from −1.73 to −0.88 eV, which reaches beyond those 1.5 eV. Within 1.5 eV of the Fermi level it is lowest (0.27) at the upper end of that range."]}, "run_times": {"this_property": ["Our DFT code, r²SCAN single point with density of states (12 atoms, 400 k-points, 2,527-point k-mesh for the density of states): 36 s on 16 vCPUs (AMD EPYC)."]}}